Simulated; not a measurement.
{"formula": "Ca3Au8Sn", "space_group": "R3m", "property": "orbital make-up of the electronic states", "method": {"name": "r²SCAN, with Löwdin's projections of the states", "program": "our DFT code", "known_error": "In our tests on 61 crystals, our DFT code and VASP agreed within 0.05 eV on a centre and 1 point on a share nine times in ten, but another choice of orbitals often changes a share by 10 to 60% of itself, and typically moves a centre by 0.1 eV, or by 0.3 for an early metal's d and 0.7 for a metal's p."}, "notes": ["Our DFT code projects the states on free atoms' orbitals, made orthogonal by Löwdin's method, and our own script averages over energy, so counts and shares are approximate.", "A shell's centre is the mean energy of the middle 80% of its filled states, over all its element's atoms, and its marks are the means around their 10% and 90% points. Its count includes its share of the bonds, so a formally empty shell has one too.", "Energies are from the Fermi level, and states are counted down to −12 eV, or −17 for Sn 5s and Sn 5p. A shell may have gaps between its marks, so its centre is a mean and needn't be a level. Weight in a distant band can pull a mark far out, and the centre too.", "Densities of states are of both spins, and are converged to about 5%, except beside narrow peaks and in dips. Those at the Fermi level are averaged over about 0.1 eV, so beside a steep edge they take in its tail.", "The empty d shell of Ca is projected on for the shares, and not for the counts.", "The d shell of Ca is wide enough to take in part of the neighbours' states, so its weight at the Fermi level can be too high.", "These states are calculated without spin–orbit coupling, which would split Au 5d and Sn 5p."], "caution": "Some of these results are doubtful; see the notes after them.", "structure": {"cell": {"a": 5.593, "c": 27.901}, "sites": [["Ca", "3a", 0, 0, 0], ["Ca", "3a", 0, 0, 0.129], ["Ca", "3a", 0, 0, 0.5147], ["Au", "3a", 0, 0, 0.3188], ["Au", "3a", 0, 0, 0.8186], ["Au", "9b", 0.1652, 0.8348, 0.404], ["Au", "9b", 0.1683, 0.8317, 0.9001], ["Sn", "3a", 0, 0, 0.6366]], "relaxed_in": "r²SCAN", "starting_structure": "a calculated one from the Alexandria database"}, "values": {"filled_shells": {"Au 5d": {"electrons_per_atom": 9.8, "centre_eV": -4.77, "lower_mark_eV": -6.4, "upper_mark_eV": -3.1}, "Sn 5s": {"electrons_per_atom": 1.8, "centre_eV": -6.85, "lower_mark_eV": -9.0, "upper_mark_eV": -2.6}, "Sn 5p": {"electrons_per_atom": 3.3, "centre_eV": -2.51, "lower_mark_eV": -6.1, "upper_mark_eV": -0.4}}, "states_at_the_fermi_level_per_eV_per_atom": 0.28, "mean_states_per_eV_per_atom_in_ranges_from_the_fermi_level": {"−1.5 to 0 eV": 0.35, "−0.3 to 0 eV": 0.36, "0 to 0.3 eV": 0.44, "0 to 1.5 eV": 0.41}, "shares_at_the_fermi_level_percent": {"Ca 3d": 19, "Au 5d": 16, "Sn 5p": 15, "Sn 5s": 2, "the rest": 47}, "states_at_the_fermi_level_per_eV_per_atom_of_its_element": {"Ca 3d": 0.22, "Au 5d": 0.067, "Sn 5s": 0.073, "Sn 5p": 0.52}}, "ground_state": {"method": "r²SCAN", "program": "our DFT code", "energy_above_hull_meV_per_atom": 85, "magnetic_order": "none"}, "notes_on_the_results": {"notes": ["Within 1.5 eV of the Fermi level the density of states, per eV and atom and averaged over about 0.1 eV, is highest (0.53) at +0.20 eV. Within 1.5 eV of the Fermi level it is lowest (0.26) at −1.35 eV.", "The rest of the states lies in shells that aren't named, such as most elements' outer s, or in no orbital, as between the atoms. At the Fermi level it is so large that the named shells are a poor description. Most metals' empty p shells aren't projected on, so their neighbours' counts and shares take in part of that weight."]}, "run_times": {"this_property": ["Our DFT code, r²SCAN single point with density of states, 2 runs (12 atoms, 8×8×8 k-mesh, 14×14×14 k-mesh for the density of states): 63 to 70 s each on 16 vCPUs (AMD EPYC).", "Of these, the runs added for the analysis of the shells (methods run: r²SCAN) used 17 vCPU-minutes.", "Of these, the runs added for the analysis of the Fermi level (methods run: r²SCAN) used 19 vCPU-minutes.", "A calculation may also rest on runs that weren't added for it."]}}